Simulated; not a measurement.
{"formula": "Al2(HPO3)3", "space_group": "P6_3/m", "property": "infrared spectrum", "method": {"name": "r²SCAN, from the harmonic vibrations at Γ and the Born charges", "program": "dft", "known_error": "In our tests of r²SCAN on 200 measured infrared and Raman lines of 41 crystals, half of the frequencies were within 1.6% and nine in ten within 7%, soft ones worst, but no intensity was compared with a measurement."}, "notes": ["By symmetry, the optical modes are 10Ag + 7E1g + 10E2g, seen in Raman spectra alone; 6Au + 9E1u, seen in infrared spectra alone; and 7Bg + 10Bu + 7E2u, seen in neither.", "Only a few kinds of bond are examined in naming a mode's motion, so it may also stretch others.", "The lines are at their harmonic, transverse frequencies. Stability away from Γ wasn't calculated. Intensities are areas, averaged over directions and for a mole of the formula as it's written. A relative one has the largest as 100, and is null where symmetry forbids the line. Brackets give the direction of the field that is absorbed. Only the main shares of the kinetic energy are given.", "Harmonic stretches of bonds to H lie several per cent above the real ones.", "The remaining notes are on the crystal's structure and ground state.", "The gap in r²SCAN is typically 20 to 30% too narrow, by our tests."], "caution": "Some of these results are doubtful; see the notes after them.", "structure": {"cell": {"a": 7.878, "c": 7.105}, "sites": [["Al", "4f", "1/3", "2/3", 0.0555], ["H", "6h", 0.0152, 0.1764, 0.25], ["P", "6h", 0.3612, 0.0495, 0.25], ["O", "6h", 0.1367, 0.5175, 0.25], ["O", "12i", 0.1654, 0.7217, 0.571]], "relaxed_in": "r²SCAN", "starting_structure": "a measured one from the Crystallography Open Database"}, "values": {"infrared_active_lines": 15, "strongest_line_cm-1": 1208, "its_intensity_km_per_mol": 2144, "total_intensity_km_per_mol": 10909, "highest_polar_longitudinal_frequency_cm-1": 2538, "lines": [{"frequency_cm-1": 105, "symmetry": "Bg", "relative_intensity": null, "raman_active": false, "kinetic_energy": "O 77%", "motion": "turns HPO₃ groups"}, {"frequency_cm-1": 121, "symmetry": "E2u", "relative_intensity": null, "raman_active": false, "kinetic_energy": "O 80%", "motion": "turns HPO₃ groups"}, {"frequency_cm-1": 122, "symmetry": "E1g", "relative_intensity": null, "raman_active": true, "kinetic_energy": "O 86%", "motion": "turns HPO₃ groups"}, {"frequency_cm-1": 152, "symmetry": "Bu", "relative_intensity": null, "raman_active": false, "kinetic_energy": "O 65%, P 32%", "motion": "shifts HPO₃ groups"}, {"frequency_cm-1": 170, "symmetry": "E2g", "relative_intensity": null, "raman_active": true, "kinetic_energy": "O 56%, P 23%, Al 19%"}, {"frequency_cm-1": 176, "symmetry": "E2u", "relative_intensity": null, "raman_active": false, "kinetic_energy": "O 45%, P 27%, Al 25%"}, {"frequency_cm-1": 178, "symmetry": "Ag", "relative_intensity": null, "raman_active": true, "kinetic_energy": "O 88%", "motion": "turns HPO₃ groups"}, {"frequency_cm-1": 193, "symmetry": "E1g", "relative_intensity": null, "raman_active": true, "kinetic_energy": "O 36%, P 34%, Al 26%", "motion": "shifts HPO₃ groups"}, {"frequency_cm-1": 222, "symmetry": "Ag", "relative_intensity": null, "raman_active": true, "kinetic_energy": "O 70%, P 30%", "motion": "shifts HPO₃ groups"}, {"frequency_cm-1": 225, "symmetry": "E2g", "relative_intensity": null, "raman_active": true, "kinetic_energy": "O 54%, P 36%", "motion": "shifts HPO₃ groups"}, {"frequency_cm-1": 246, "symmetry": "Au (∥ c)", "relative_intensity": 0, "raman_active": false, "kinetic_energy": "O 99%", "motion": "turns HPO₃ groups"}, {"frequency_cm-1": 256, "symmetry": "Bu", "relative_intensity": null, "raman_active": false, "kinetic_energy": "O 96%", "motion": "turns HPO₃ groups"}, {"frequency_cm-1": 259, "symmetry": "E1g", "relative_intensity": null, "raman_active": true, "kinetic_energy": "O 92%", "motion": "turns HPO₃ groups"}, {"frequency_cm-1": 271, "symmetry": "Bg", "relative_intensity": null, "raman_active": false, "kinetic_energy": "O 67%, P 25%"}, {"frequency_cm-1": 276, "symmetry": "E1u (⊥ c)", "relative_intensity": 13, "raman_active": false, "kinetic_energy": "O 58%, P 34%", "motion": "shifts HPO₃ groups"}, {"frequency_cm-1": 304, "symmetry": "Ag", "relative_intensity": null, "raman_active": true, "kinetic_energy": "P 47%, O 29%, Al 21%", "motion": "shifts HPO₃ groups"}, {"frequency_cm-1": 305, "symmetry": "E2g", "relative_intensity": null, "raman_active": true, "kinetic_energy": "O 77%, P 20%"}, {"frequency_cm-1": 315, "symmetry": "E2u", "relative_intensity": null, "raman_active": false, "kinetic_energy": "O 91%", "motion": "turns HPO₃ groups"}, {"frequency_cm-1": 318, "symmetry": "Bg", "relative_intensity": null, "raman_active": false, "kinetic_energy": "O 52%, Al 47%"}, {"frequency_cm-1": 319, "symmetry": "Au (∥ c)", "relative_intensity": 23, "raman_active": false, "kinetic_energy": "O 71%, Al 28%", "motion": "turns HPO₃ groups"}, {"frequency_cm-1": 319, "symmetry": "E1u (⊥ c)", "relative_intensity": 3, "raman_active": false, "kinetic_energy": "O 88%", "motion": "turns HPO₃ groups"}, {"frequency_cm-1": 335, "symmetry": "Bu", "relative_intensity": null, "raman_active": false, "kinetic_energy": "P 50%, O 37%", "motion": "shifts HPO₃ groups"}, {"frequency_cm-1": 428, "symmetry": "E1u (⊥ c)", "relative_intensity": 44, "raman_active": false, "kinetic_energy": "O 68%, Al 18%", "motion": "bends HPO₃ groups"}, {"frequency_cm-1": 448, "symmetry": "E2u", "relative_intensity": null, "raman_active": false, "kinetic_energy": "O 56%, Al 41%", "motion": "stretches Al–O"}, {"frequency_cm-1": 448, "symmetry": "Bg", "relative_intensity": null, "raman_active": false, "kinetic_energy": "O 64%, P 18%"}, {"frequency_cm-1": 452, "symmetry": "E2g", "relative_intensity": null, "raman_active": true, "kinetic_energy": "O 69%, P 22%", "motion": "bends HPO₃ groups"}, {"frequency_cm-1": 455, "symmetry": "Ag", "relative_intensity": null, "raman_active": true, "kinetic_energy": "O 63%, Al 24%", "motion": "bends HPO₃ groups"}, {"frequency_cm-1": 465, "symmetry": "Au (∥ c)", "relative_intensity": 29, "raman_active": false, "kinetic_energy": "Al 52%, O 33%", "motion": "stretches Al–O"}, {"frequency_cm-1": 472, "symmetry": "E1g", "relative_intensity": null, "raman_active": true, "kinetic_energy": "Al 48%, O 44%", "motion": "stretches Al–O"}, {"frequency_cm-1": 486, "symmetry": "Bu", "relative_intensity": null, "raman_active": false, "kinetic_energy": "O 76%", "motion": "bends HPO₃ groups"}, {"frequency_cm-1": 510, "symmetry": "E2g", "relative_intensity": null, "raman_active": true, "kinetic_energy": "O 50%, Al 36%"}, {"frequency_cm-1": 511, "symmetry": "E1u (⊥ c)", "relative_intensity": 18, "raman_active": false, "kinetic_energy": "Al 47%, P 30%, O 19%", "motion": "stretches Al–O"}, {"frequency_cm-1": 524, "symmetry": "Bu", "relative_intensity": null, "raman_active": false, "kinetic_energy": "Al 38%, O 37%, P 23%"}, {"frequency_cm-1": 550, "symmetry": "E2u", "relative_intensity": null, "raman_active": false, "kinetic_energy": "O 60%, Al 18%, P 15%", "motion": "bends HPO₃ groups"}, {"frequency_cm-1": 552, "symmetry": "Ag", "relative_intensity": null, "raman_active": true, "kinetic_energy": "Al 50%, O 29%, P 18%", "motion": "stretches Al–O"}, {"frequency_cm-1": 553, "symmetry": "Au (∥ c)", "relative_intensity": 24, "raman_active": false, "kinetic_energy": "O 79%, P 18%", "motion": "bends HPO₃ groups"}, {"frequency_cm-1": 566, "symmetry": "E1u (⊥ c)", "relative_intensity": 55, "raman_active": false, "kinetic_energy": "O 65%, P 25%", "motion": "bends HPO₃ groups"}, {"frequency_cm-1": 567, "symmetry": "E1g", "relative_intensity": null, "raman_active": true, "kinetic_energy": "O 73%", "motion": "bends HPO₃ groups"}, {"frequency_cm-1": 581, "symmetry": "Bg", "relative_intensity": null, "raman_active": false, "kinetic_energy": "O 72%, Al 18%", "motion": "bends HPO₃ groups"}, {"frequency_cm-1": 592, "symmetry": "Ag", "relative_intensity": null, "raman_active": true, "kinetic_energy": "O 60%, P 35%", "motion": "bends HPO₃ groups"}, {"frequency_cm-1": 596, "symmetry": "E2g", "relative_intensity": null, "raman_active": true, "kinetic_energy": "O 40%, P 29%, Al 29%", "motion": "bends HPO₃ groups"}, {"frequency_cm-1": 611, "symmetry": "Bu", "relative_intensity": null, "raman_active": false, "kinetic_energy": "Al 40%, P 33%, O 27%", "motion": "bends HPO₃ groups"}, {"frequency_cm-1": 981, "symmetry": "E2g", "relative_intensity": null, "raman_active": true, "kinetic_energy": "O 66%, P 32%", "motion": "stretches P–O"}, {"frequency_cm-1": 996, "symmetry": "E1u (⊥ c)", "relative_intensity": 74, "raman_active": false, "kinetic_energy": "O 74%, P 23%", "motion": "stretches P–O"}, {"frequency_cm-1": 1026, "symmetry": "Ag", "relative_intensity": null, "raman_active": true, "kinetic_energy": "H 87%", "motion": "bends HPO₃ groups"}, {"frequency_cm-1": 1029, "symmetry": "E2g", "relative_intensity": null, "raman_active": true, "kinetic_energy": "H 87%", "motion": "bends HPO₃ groups"}, {"frequency_cm-1": 1030, "symmetry": "Bu", "relative_intensity": null, "raman_active": false, "kinetic_energy": "H 87%", "motion": "bends HPO₃ groups"}, {"frequency_cm-1": 1032, "symmetry": "E1u (⊥ c)", "relative_intensity": 14, "raman_active": false, "kinetic_energy": "H 86%", "motion": "bends HPO₃ groups"}, {"frequency_cm-1": 1035, "symmetry": "E1g", "relative_intensity": null, "raman_active": true, "kinetic_energy": "H 85%", "motion": "bends HPO₃ groups"}, {"frequency_cm-1": 1038, "symmetry": "E2u", "relative_intensity": null, "raman_active": false, "kinetic_energy": "H 86%", "motion": "bends HPO₃ groups"}, {"frequency_cm-1": 1040, "symmetry": "Au (∥ c)", "relative_intensity": 12, "raman_active": false, "kinetic_energy": "H 89%", "motion": "bends HPO₃ groups"}, {"frequency_cm-1": 1053, "symmetry": "Bg", "relative_intensity": null, "raman_active": false, "kinetic_energy": "H 88%", "motion": "bends HPO₃ groups"}, {"frequency_cm-1": 1076, "symmetry": "Bu", "relative_intensity": null, "raman_active": false, "kinetic_energy": "O 83%", "motion": "stretches P–O"}, {"frequency_cm-1": 1093, "symmetry": "Ag", "relative_intensity": null, "raman_active": true, "kinetic_energy": "O 73%, P 26%", "motion": "stretches P–O"}, {"frequency_cm-1": 1119, "symmetry": "E2g", "relative_intensity": null, "raman_active": true, "kinetic_energy": "O 78%, P 18%", "motion": "stretches P–O"}, {"frequency_cm-1": 1123, "symmetry": "E1u (⊥ c)", "relative_intensity": 82, "raman_active": false, "kinetic_energy": "O 77%, P 20%", "motion": "stretches P–O"}, {"frequency_cm-1": 1133, "symmetry": "Ag", "relative_intensity": null, "raman_active": true, "kinetic_energy": "O 81%, P 16%", "motion": "stretches P–O"}, {"frequency_cm-1": 1166, "symmetry": "E1g", "relative_intensity": null, "raman_active": true, "kinetic_energy": "O 64%, P 33%", "motion": "stretches P–O antisymmetrically"}, {"frequency_cm-1": 1170, "symmetry": "E2u", "relative_intensity": null, "raman_active": false, "kinetic_energy": "O 63%, P 34%", "motion": "stretches P–O antisymmetrically"}, {"frequency_cm-1": 1208, "symmetry": "Au (∥ c)", "relative_intensity": 100, "raman_active": false, "kinetic_energy": "O 66%, P 33%", "motion": "stretches P–O antisymmetrically"}, {"frequency_cm-1": 1238, "symmetry": "Bu", "relative_intensity": null, "raman_active": false, "kinetic_energy": "O 68%, P 30%", "motion": "stretches P–O antisymmetrically"}, {"frequency_cm-1": 1252, "symmetry": "Bg", "relative_intensity": null, "raman_active": false, "kinetic_energy": "O 60%, P 40%", "motion": "stretches P–O antisymmetrically"}, {"frequency_cm-1": 2534, "symmetry": "E1u (⊥ c)", "relative_intensity": 16, "raman_active": false, "kinetic_energy": "H 97%", "motion": "stretches P–H"}, {"frequency_cm-1": 2535, "symmetry": "E2g", "relative_intensity": null, "raman_active": true, "kinetic_energy": "H 97%", "motion": "stretches P–H"}, {"frequency_cm-1": 2541, "symmetry": "Bu", "relative_intensity": null, "raman_active": false, "kinetic_energy": "H 97%", "motion": "stretches P–H"}, {"frequency_cm-1": 2544, "symmetry": "Ag", "relative_intensity": null, "raman_active": true, "kinetic_energy": "H 97%", "motion": "stretches P–H"}]}, "ground_state": {"method": "r²SCAN", "program": "dft", "energy_above_hull_meV_per_atom": 0, "magnetic_order": "none"}, "notes_on_the_results": {"notes": ["The second strongest line, at 1123 cm⁻¹, is 82% as strong as the strongest, so a small error could make them change places.", "The Born charges, as means over directions and each element's atoms, are 3.28 for Al, −0.23 for H, 3.02 for P and −1.66 for O. A line's dipole needn't follow from the mean Born charges, since their principal values run from 2.14 to 3.58 for P and from −2.79 to −1.02 for O."]}, "run_times": {"this_property": ["r²SCAN DFPT Γ-point phonons, permittivity and Born charges with their ground state (34 atoms, 36 k-points, further k-points of its own for the field's response): 57 s on 16 vCPUs (Intel Xeon)."]}}